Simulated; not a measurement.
{"formula": "Tb4GaSbS9", "space_group": "Aea2", "property": "relaxed structure and ground state", "method": {"name": "BLYP", "program": "our DFT code", "in_general": "The crystal is relaxed with density functional theory in our DFT code, a plane-wave PAW code, using BLYP, a GGA functional, with spin. DFT starts from a learned potential's guess (PET-MAD or PET-OMat) where that lies near the starting structure, and from the starting structure too where the guess goes far. A few collinear magnetic orders are tried wherever a moment survives, and the relaxation keeps the starting symmetry unless such an order lowers it. All this is at 0 K, for perfectly ordered crystals, without zero-point energy, spin–orbit coupling, a Hubbard U or long-range dispersion forces.", "caveats": ["Holding 4f in the core can leave false steps in formation energy against La and Lu, which keep it in the valence. We haven't measured them in BLYP. A frozen 4f shell overstates the lanthanides' contraction. In our r²SCAN tests against measured cells, insulators' volumes were typically 2% too large with Pr or Nd and 1 to 2% too small with Dy to Tm, against 0.5% too large with Y, La or Lu.", "Our PAW files hold the 4f electrons of Tb in the core, as those of a trivalent ion, so its 4f moments and levels are left out unless a method treats that shell by name."]}, "notes": ["Tb is calculated as trivalent, with its 4f electrons held in the core, so their moment and levels are left out. Its PAW file is pslibrary's, regenerated by Quantum ESPRESSO 7.5's atomic code with an added f projector that was set by agreement with VASP.", "Holding 4f in the core can leave false steps in formation energy against La and Lu, which keep it in the valence. We haven't measured them in BLYP. A frozen 4f shell overstates the lanthanides' contraction. In our r²SCAN tests against measured cells, insulators' volumes were typically 2% too large with Pr or Nd and 1 to 2% too small with Dy to Tm, against 0.5% too large with Y, La or Lu."], "structure": {"cell": {"a": 13.823, "b": 14.32, "c": 14.633}, "sites": [["Tb", "8b", 0.0955, 0.1684, 0], ["Tb", "8b", 0.1051, 0.1087, 0.4612], ["Tb", "8b", 0.1978, 0.1613, 0.7237], ["Tb", "8b", 0.1941, 0.3879, 0.4947], ["Ga", "8b", 0.0861, 0.3925, 0.2272], ["Sb", "8b", 0.1169, 0.4218, 0.7709], ["S", "4a", 0, 0, 0.0052], ["S", "4a", 0, 0, 0.6348], ["S", "8b", 0.0242, 0.1887, 0.8156], ["S", "8b", 0.0728, 0.2571, 0.5739], ["S", "8b", 0.0856, 0.0932, 0.2676], ["S", "8b", 0.0993, 0.4102, 0.9406], ["S", "8b", 0.1852, 0.298, 0.1347], ["S", "8b", 0.1956, 0.4793, 0.3166], ["S", "8b", 0.2451, 0.2284, 0.3929], ["S", "8b", 0.2428, 0.0573, 0.0727]], "relaxed_in": "BLYP", "starting_structure": "a measured one from the Crystallography Open Database", "before_relaxation": {"space_group": "Aea2", "cell": {"a": 13.53, "b": 13.85, "c": 14.05}, "sites": [["Tb", "8b", 0.1008, 0.1716, 0], ["Tb", "8b", 0.1036, 0.1113, 0.4472], ["Tb", "8b", 0.1824, 0.1658, 0.7167], ["Tb", "8b", 0.1864, 0.3908, 0.4897], ["Ga", "8b", 0.0919, 0.3949, 0.2266], ["Sb", "8b", 0.1129, 0.4203, 0.7594], ["S", "4a", 0, 0, 0.0079], ["S", "4a", 0, 0, 0.6345], ["S", "8b", 0.0088, 0.1957, 0.8211], ["S", "8b", 0.0681, 0.2531, 0.5738], ["S", "8b", 0.0814, 0.0941, 0.2491], ["S", "8b", 0.0994, 0.4105, 0.9327], ["S", "8b", 0.1901, 0.3014, 0.1312], ["S", "8b", 0.1971, 0.4887, 0.3149], ["S", "8b", 0.2458, 0.2342, 0.3837], ["S", "8b", 0.2489, 0.0573, 0.0688]]}}, "values": {"volume_Å3_per_atom": 24.14, "density_g_per_cm3": 5.12, "formation_energy_eV_per_atom": -1.575, "band_gap_eV": 2.18, "least_direct_gap_eV": 2.18, "magnetic_order_without_4f_moments": "none"}, "measured": ["Measured at an unlisted temperature: a = 13.530 Å, b = 13.850 Å and c = 14.050 Å (Chen et al., Journal of the American Chemical Society, 2011; COD 4105842). The relaxed volume is 10.0% larger. In the measured cell, the relaxed fractional coordinates put every atom within 0.28 Å of its measured place."], "notes_on_the_results": {"notes": ["Relaxed Tb₄GaSbS₉: space group Aea2, 60 atoms in the primitive cell, 24.14 Å³ per atom, 5.12 g/cm³", "Neighbours: Tb1 has 7 S (6 at 2.75 to 2.98 and 1 at 3.57 Å) [2 more S at 4.06 Å]. Tb2 has 7 S (6 at 2.73 to 2.86 and 1 at 3.32 Å) [2 more S at 3.94 to 4.02 Å]. Tb3 has 8 S (7 at 2.77 to 3.21 and 1 at 3.81 Å). Tb4 has 7 S at 2.76 to 3.13 Å. Ga has 4 S (1 at 2.31, 2 at 2.35 and 1 at 2.37 Å) [GaS₄ tetrahedron, angles 104 to 115°]. Sb has 4 S at 2.49 to 2.81 Å [SbS₄, all to one side, with angles of 83 to 162°]. S1 has 4 Tb (2 at 2.75 and 2 at 3.13 Å, the nearest two 177° apart). S2 has 2 Ga at 2.37 Å (110° apart) and 4 Tb (2 at 3.32 and 2 at 3.81 Å). S3 has 1 Ga at 2.31 Å and 2 Tb at 2.78 and 2.89 Å. S4 has 4 Tb at 2.73 to 3.11 Å. S5 has 2 Sb at 2.49 and 2.81 Å and 2 Tb at 2.85 and 3.21 Å. S6 has 1 Sb at 2.50 Å and 4 Tb (3 at 2.85 to 2.98 and 1 at 3.57 Å). S7 has 1 Ga at 2.35 Å and 3 Tb (1 at 2.85, 1 at 2.94 and 1 at 2.98 Å). S8 has 1 Ga at 2.35 Å, 1 Sb at 2.80 Å and 2 Tb at 2.92 and 2.94 Å. S9 and S10 have 4 Tb at 2.76 to 2.84 Å. The shortest Tb–Sb distance is 3.87 Å, Ga–Ga 3.89 Å, Sb–Sb 3.93 Å and Tb–Ga 4.00 Å.", "Formation energy: −1.575 eV per atom, from hcp Tb (space group P6_3/mmc), α-Ga (space group Cmce), rhombohedral Sb (space group R-3m) and orthorhombic S₈ (space group Fddd).", "Magnetism: no moments survive from a start with parallel spins. Tb's 4f moment is left out, since its 4f electrons are held in the core.", "Band gap (BLYP): 2.18 eV, direct, at the zone-boundary point k = (0, 0, 1). Here k is in the reciprocal axes of the conventional cell."]}, "run_times": {"this_calculation": ["The learned potential PET-OMat, first guess at the structure, which DFT may not use (60 atoms): 9 s on 4 vCPUs (AMD EPYC).", "Our DFT code, BLYP single point, 2 runs (60 atoms): 47 s (32 k-points) and 56 s (8 k-points, spin-polarised) on 16 vCPUs (AMD EPYC).", "Our DFT code, BLYP relaxation (60 atoms, 8 k-points, 13 steps): 3.8 min on 16 vCPUs (AMD EPYC).", "Our DFT code, BLYP single point with band energies, 2 runs (60 atoms, 8 k-points): 99 s (bands at 12 k-points) and 3.0 min (bands at 26 k-points) on 16 vCPUs (AMD EPYC).", "Together these used 2.7 vCPU-hours."]}}